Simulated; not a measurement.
{"formula": "Ca2InNbO6", "space_group": "P2_1/c", "property": "relaxed structure and ground state", "method": {"name": "PBE", "program": "dft", "in_general": "The crystal is relaxed with density functional theory in a plane-wave PAW code, using PBE, a GGA functional, with spin. DFT starts from a learned potential's guess (PET-MAD or PET-OMat) where that lies near the starting structure, and from the starting structure too where the guess goes far. A few collinear magnetic orders are tried wherever a moment survives, and the relaxation keeps the starting symmetry unless such an order lowers it. All this is at 0 K, for perfectly ordered crystals, without zero-point energy, spin–orbit coupling, a Hubbard U or long-range dispersion forces."}, "values": {"volume_Å3_per_atom": 12.82, "density_g_per_cm3": 4.97, "formation_energy_eV_per_atom": -2.611, "band_gap_eV": 3.39, "least_direct_gap_eV": 3.56, "magnetic_order": "none"}, "structure": {"cell": {"a": 5.558, "b": 5.769, "c": 9.747, "beta": 124.9}, "sites": [["Ca", "4e", 0.2611, -0.0544, 0.7468], ["In", "2a", 0, 0, 0], ["Nb", "2d", 0.5, 0, 0.5], ["O", "4e", 0.1548, -0.0421, 0.262], ["O", "4e", 0.26, 0.1888, 0.5516], ["O", "4e", 0.3765, 0.7131, 0.5612]], "relaxed_in": "PBE", "starting_structure": "a measured one from the Crystallography Open Database", "before_relaxation": {"space_group": "P2_1/c", "cell": {"a": 5.528, "b": 5.711, "c": 9.666, "beta": 124.89}, "sites": [["Ca", "4e", 0.25, 0, 0.75], ["In", "2a", 0, 0, 0], ["Nb", "2d", 0.5, 0, 0.5], ["O", "4e", 0.1573, 0, 0.2613], ["O", "4e", 0.2613, 0.1867, 0.552], ["O", "4e", 0.3653, 0.7093, 0.552]]}}, "measured": ["The calculation began from the structure of COD 1533610 (Journal of Solid State Chemistry 177 979 2004)."], "notes_on_the_results": {"notes": ["Relaxed Ca₂InNbO₆: space group P2_1/c, 20 atoms in the primitive cell, 12.82 Å³ per atom, 4.97 g/cm³", "Neighbours: Ca has 8 O at 2.33 to 2.90 Å [1 more O at 3.34 Å]. In has 6 O (2 at 2.18, 2 at 2.19 and 2 at 2.20 Å) [InO₆ octahedron, angles 87 to 93°]. Nb has 6 O (2 at 2.00 and 4 at 2.01 Å) [NbO₆ octahedron]. O1 has 1 Nb at 2.01 Å, 1 In at 2.19 Å and 2 Ca at 2.33 and 2.43 Å. O2 has 1 Nb at 2.00 Å, 1 In at 2.18 Å and 3 Ca (1 at 2.36, 1 at 2.67 and 1 at 2.79 Å). O3 has 1 Nb at 2.01 Å, 1 In at 2.20 Å and 3 Ca (1 at 2.37, 1 at 2.61 and 1 at 2.90 Å). The shortest Ca–In distance is 3.24 Å, Ca–Nb 3.27 Å, Ca–Ca 3.90 Å and In–Nb 4.00 Å.", "DFT ends in this structure both from the starting structure and from a learned potential's guess.", "Formation energy: −2.611 eV per atom, from fcc Ca (space group Fm-3m), tetragonal In (space group I4/mmm), bcc Nb (space group Im-3m) and O₂ molecules.", "Magnetism: no moments survive from a start with parallel spins.", "Band gap (PBE): 3.39 eV, indirect, from a point near k = (0.23, 0.3, −0.11) to Γ. The least direct gap is 3.56 eV, at Γ. Here k is in the reciprocal axes of the conventional cell."]}, "run_times": {"this_calculation": ["The learned potential PET-MAD, first guess at the structure, which DFT may not use (20 atoms): 15 s on 4 vCPUs (AMD EPYC).", "PBE single point, 3 runs (20 atoms): from 32 s (150 k-points) to 41 s (36 k-points, spin-polarised) on 4 vCPUs (Intel Xeon), summing to 1.8 min.", "PBE relaxation, 2 runs (20 atoms): 70 s (36 k-points, 6 steps) and 82 s (24 k-points, 7 steps) on 4 vCPUs (Intel Xeon).", "PBE single point with band energies (20 atoms, 36 k-points, bands at 97 k-points): 11 s on 16 vCPUs (Intel Xeon).", "PBE single point with band energies (20 atoms, 36 k-points, bands at 45 k-points): 20 s on 4 vCPUs (Intel Xeon).", "Together these used 23 vCPU-minutes."]}}